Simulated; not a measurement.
{"formula": "Tl3BS3", "space_group": "P2_1/m", "property": "lattice thermal conductivity", "of": {"temperature_K": 300}, "method": {"name": "the phonons' Boltzmann equation with three-phonon, four-phonon and isotope scattering, and wave-like tunnelling between branches, on forces from r²SCAN", "program": "The DFT code, phono3py 4.13 and FourPhonon 1.3, with our own scripts for the force constants", "known_error": "In our tests near 300 K, some in PBEsol, crystals that were too anharmonic for this method or had imaginary modes came out at 0.3 to 4 times the measured value."}, "notes": ["An element's sites are numbered in the order in which the structure lists them.", "Wavevectors q are in the reciprocal axes of the conventional cell.", "The vibrations are calculated without spin–orbit coupling, which can shift them with such heavy atoms.", "The remaining notes are on the crystal's structure and ground state.", "The gap in r²SCAN is typically 20 to 30% too narrow, by our tests.", "With spin–orbit coupling a gap in r²SCAN is usually too narrow, so it needn't be nearer the real one than the gap without."], "caution": "Some of these results are doubtful; see the notes after them.", "values": {"conductivity_W_per_m_K": null}, "structure": {"cell": {"a": 5.581, "b": 9.807, "c": 6.716, "beta": 97.71}, "sites": [["Tl", "2e", 0.1675, 0.25, 0.0168], ["Tl", "4f", 0.2772, 0.5517, 0.6728], ["B", "2e", 0.6102, 0.25, 0.7393], ["S", "2e", 0.3252, 0.25, 0.5713], ["S", "4f", 0.2497, 0.5881, 0.178]], "relaxed_in": "r²SCAN", "starting_structure": "a measured one from the Crystallography Open Database"}, "ground_state": {"method": "r²SCAN", "program": "dft", "energy_above_hull_meV_per_atom": 0, "magnetic_order": "none"}, "notes_on_the_results": {"notes": ["The conductivity isn't settled, since at 300 K the calculated widths of its phonons are on average 17.6% of their frequencies, counting none as over 100%, and we trust this perturbation theory only up to 8%. Without four-phonon scattering, whose calculated rates are unsure once they are so high, the mean width would be 9.7%. The fitted force constants give no imaginary phonon.", "The solution itself came to 0.30 W/(m K), as a mean over directions. That and the figures below may be far off, and count as no values. In our tests, crystals that were too anharmonic mostly came out at 0.4 to 0.9 times their measured conductivities, but CuI at 4 times. The force constants were fitted to the forces in 100 randomly displaced supercells, with Born charges found by perturbation theory with r²SCAN.", "By direction, the solution came to 0.27 W/(m K) along a, 0.33 along b and 0.27 along c, and its principal values are 0.21, 0.33 and 0.35. The lowest lies 41° from a.", "The heat capacity is 1.41 MJ/(m³ K). In displacements as large as classical thermal motion's, the cubic forces are 21% of the harmonic ones. The strongest bonds set that figure, which says little of a loosely held atom. Over all the modes, most of which carry little heat, the phonons' widths are on average 17.6% of their frequencies, and would be 9.7% without four-phonon scattering. Four-phonon collisions make 36% of the scattering of those that carry the heat.", "Half of the heat is carried by phonons below 17 cm⁻¹, and nine tenths below 107, in a spectrum that reaches 828 and whose widest gap runs from 441 to 807. Half is carried by free paths of over 2.0 nm, in modes that hold 1.6% of the heat capacity. Half is carried by phonons that are faster than 0.90 km/s, and half by those that live longer than 2.7 ps. These medians follow whichever modes still carry the heat, so more scattering can raise them.", "By frequency, in steps of 20 cm⁻¹ from zero, the shares of the heat are 56, 19, 6, 4, 4, 4, 2 and 1%, with 4% above 160. By branch, counted from the lowest at each wavevector, the first 6 carry 19, 21, 17, 3, 4 and 3%, and the other 36 together 32%.", "These are the 8 modes with the largest shares of the heat on this mesh of 495 wavevectors, each with its number of equivalent wavevectors, its frequency, speed and lifetime, and their joint share: branch 1 at q = (0, 0, 1/9), ×2, 5 cm⁻¹, 1.1 km/s, 40 ps, 3.0%; branch 3 at q = (0, 0, 1/9), ×2, 12 cm⁻¹, 2.1 km/s, 10 ps, 2.9%; branch 3 at q = (0, 1/5, 0), ×2, 15 cm⁻¹, 2.0 km/s, 8.9 ps, 2.8%; branch 2 at q = (1/11, 0, 0), ×2, 6 cm⁻¹, 1.1 km/s, 35 ps, 2.7%; branch 3 at q = (0, 1/5, 1/9), ×4, 17 cm⁻¹, 1.7 km/s, 6.0 ps, 2.1%; branch 3 at q = (1/11, 0, 0), ×2, 9 cm⁻¹, 1.6 km/s, 12 ps, 1.9%; branch 2 at q = (0, 0, 1/9), ×2, 6 cm⁻¹, 1.0 km/s, 27 ps, 1.7%; branch 2 at q = (0, 1/5, 0), ×2, 7 cm⁻¹, 1.0 km/s, 20 ps, 1.7%. The modes nearest Γ also stand for the longer waves that the mesh misses, so their shares, and those of the lowest frequencies, depend on the mesh. The four-phonon rates are sampled at random, so the lifetime and share of a mode that is scattered mostly that way can be far off.", "It would be 29% higher without four-phonon scattering, 1% higher with one isotope of each element, and the same by relaxation times. Tunnelling between modes gives 58% of it, or 0.17 W/(m K), which is left out of the shares of the heat above. Our own correction for the longest sound waves, which phono3py's mesh samples poorly, gives 6% of the conductivity. In grains of 100 nm, whose walls scatter every phonon, it is 0.29 W/(m K), or 97% as much. That includes 0.17 W/(m K) of tunnelling, which was calculated again with the walls' scattering added to the modes' widths. Of the heat in those grains, tunnelling aside, half is carried below 19 cm⁻¹ and nine tenths below 111, and the lowest three branches carry 54%. With tunnelling, the conductivity within such a grain is 0.26 W/(m K) along a, 0.32 along b and 0.26 along c. Tunnelling isn't calculated again for the mean values without four-phonon scattering and with one isotope of each element, but is held at 0.17 W/(m K).", "By the fitted force constants, the lowest optical mode at Γ is 20 cm⁻¹, with 96% of its kinetic energy on Tl (88% on Tl2); and the lowest mode of the waves that double the cell, at q = (1/2, 0, 1/2), is 10 cm⁻¹, with 98% of its kinetic energy on Tl (89% on Tl2). Under 40 cm⁻¹ the fit can be off by tens of cm⁻¹, and can hide a weak instability. A mode can be low because its atoms are heavy, so these shares needn't show which atom is held most loosely.", "At 300 K its phonons are strongly damped. Heat then also shifts their frequencies, which is left out, and can change the value by a third or more.", "A separate calculation of its harmonic spectrum, by frozen waves, found no imaginary mode at its own wavevectors."]}, "run_times": {"this_property": ["Drawing of randomly displaced supercells: 2 s on 4 vCPUs (AMD EPYC).", "r²SCAN single point, 102 runs: from 8 s (42 atoms, 2×2×2 k-mesh) to 37 s (70 atoms, 12 k-points) on 16 vCPUs, summing to 26 min.", "r²SCAN single point, 2 runs (56 atoms, 3 k-points): 22 s each on 4 vCPUs (AMD EPYC).", "r²SCAN DFPT permittivity and Born charges with their ground state (14 atoms, 40 k-points, further k-points of its own for the field's response): 69 s on 16 vCPUs (AMD EPYC).", "phono3py and FourPhonon, phonon Boltzmann transport with three-phonon scattering and randomly sampled four-phonon processes, after a fit of force constants to given forces (14 atoms, 495 three-phonon q-points): 6.3 min on 16 vCPUs (AMD EPYC).", "Together these used 9.0 vCPU-hours."]}}